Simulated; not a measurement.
{"formula": "Cu2(PO4)(OH)", "space_group": "P2_1/c", "property": "lattice thermal conductivity", "of": {"temperature_K": 300}, "method": {"name": "the phonons' Boltzmann equation with three-phonon, four-phonon and isotope scattering but none by spins, and wave-like tunnelling between branches, on forces from r²SCAN", "program": "The DFT code, and phono3py 4.13, with our own scripts for the force constants, the four-phonon rates and the isotopes' scattering", "known_error": "In our test of r²SCAN near 300 K on 7 crystals with such strongly damped phonons, it was typically a factor of 1.4 from the measured value, and mostly too low. None of those was a metal or a magnet, or held hydrogen. Our first tests had four-phonon rates from the quartic constants alone. With this record's method, on r²SCAN's or r²SCAN+rVV10's forces from the DFT code, 68 crystals' conductivities near 300 K lay a median of 12% above their measured values, and missed them by a factor of 1.3 on average. Most of those have no molecular ion."}, "notes": ["The conductivity is a mean over directions, for the perfect lattice as it is at 0 K, whether or not that survives to this temperature.", "The force constants were fitted to the forces in 36 randomly displaced supercells, with Born charges found by perturbation theory with PBEsol+U, on the crystal as relaxed in that, with a U of 7 eV on Cu.", "The forces are those of the antiferromagnetic state that was calculated, at 0 K. Heat that the spins carry is left out, and so is their scattering of phonons. That scattering would lower the lattice's part, above all where the spins are disordered. In our test at 300 K, MnF₂, MnO and MnTe, and NiO and Fe₂O₃ with a U, came out at 0.7 to 1.4 times their measured conductivities, but Cr₂O₃ at 3.4 times.", "The strongest bonds set the cubic forces' share, which says little of a loosely held atom.", "The carriers' medians are weighted by the heat that each mode carries, and that of the free path needn't be the product of the other two. These medians follow whichever modes still carry the heat, so more scattering can raise them.", "Branches are counted from the lowest at each wavevector.", "The phonons' mesh has 175 wavevectors, and a listed mode's share of the heat is that of all its equivalent wavevectors together. The modes nearest Γ also stand for the longer waves that the mesh misses, so their shares, and those of the lowest frequencies, depend on the mesh.", "Tunnelling between branches is in the conductivity, and is left out of the shares of the heat and of the medians.", "Hydrogen's zero-point motion is large, and its effect on the force constants is left out. In our test, r²SCAN gave LiH 1.5 times its measured conductivity, and NaH 3 times a pressed pellet's.", "An element's sites are numbered in the order in which the structure lists them.", "The heat capacity and the diffusivity too are the vibrations' alone.", "Wavevectors q are in the reciprocal axes of the conventional cell.", "The remaining notes are on the crystal's structure and ground state.", "r²SCAN can choose the wrong magnetic order, or give one to a crystal that really has none."], "caution": "Some of these results are doubtful; see the notes after them.", "structure": {"cell": {"a": 5.872, "b": 8.4, "c": 9.971, "beta": 126.35}, "sites": [["Cu", "4e", 0.1567, 0.1247, 0.1382], ["Cu", "4e", 0.2511, 0.0014, 0.5011], ["H", "4e", 0.4357, 0.2097, 0.4225], ["P", "4e", 0.2244, 0.7491, 0.2321], ["O", "4e", 0.0575, 0.6148, 0.6022], ["O", "4e", 0.1309, 0.5896, 0.1315], ["O", "4e", 0.1537, 0.7521, 0.8563], ["O", "4e", 0.3753, 0.103, 0.3761], ["O", "4e", 0.4573, 0.2261, 0.6775]], "relaxed_in": "r²SCAN", "starting_structure": "a measured one from the Crystallography Open Database"}, "values": {"conductivity_W_per_m_K": 1.2, "conductivity_by_axis_W_per_m_K": {"a": 1.2, "b": 0.93, "c": 1.3}, "principal_conductivities_W_per_m_K": [0.93, 1.2, 1.5], "isotopically_pure_conductivity_W_per_m_K": 1.2, "conductivity_in_100_nm_grains_W_per_m_K": 1.1, "conductivity_by_axis_within_one_100_nm_grain_W_per_m_K": {"a": 1.1, "b": 0.87, "c": 1.2}, "frequency_below_which_heat_is_carried_in_100_nm_grains_cm-1": {"50%": 66, "90%": 336}, "percent_of_heat_by_the_lowest_three_branches_in_100_nm_grains": 47, "lattice_thermal_diffusivity_mm2_per_s": 0.49, "isochoric_heat_capacity_MJ_per_m3_K": 2.44, "heat_carriers": {"median_free_path_nm": 3.3, "median_speed_km_per_s": 2.1, "median_lifetime_ps": 1.6, "percent_of_heat_capacity_that_carries_half_the_heat": 1.2}, "frequency_below_which_heat_is_carried_cm-1": {"50%": 58, "90%": 290}, "percent_of_heat_by_frequency_cm-1": {"0 to 50": 45, "50 to 100": 21, "100 to 150": 11, "150 to 200": 7, "200 to 250": 3, "250 to 300": 4, "300 to 350": 1, "350 to 400": 2, "400 to 450": 1, "450 to 500": 1, "over 500": 5}, "percent_of_heat_by_branch": {"1": 21, "2": 22, "3": 9, "4": 3, "5": 3, "6": 2, "7 to 108": 39}, "modes_that_carry_the_most_heat": [{"branch": 2, "at": "q = (1/7, 0, −3/35)", "equivalent_wavevectors": 2, "frequency_cm-1": 27, "speed_km_per_s": 3.0, "lifetime_ps": 19, "percent_of_heat": 5.3}, {"branch": 1, "at": "q = (0, 0, 1/5)", "equivalent_wavevectors": 2, "frequency_cm-1": 24, "speed_km_per_s": 2.6, "lifetime_ps": 22, "percent_of_heat": 4.2}, {"branch": 2, "at": "q = (1/7, 0, −2/7)", "equivalent_wavevectors": 2, "frequency_cm-1": 33, "speed_km_per_s": 3.2, "lifetime_ps": 13, "percent_of_heat": 4.2}, {"branch": 1, "at": "q = (1/7, 1/5, −3/35)", "equivalent_wavevectors": 4, "frequency_cm-1": 30, "speed_km_per_s": 2.5, "lifetime_ps": 7.8, "percent_of_heat": 2.5}, {"branch": 2, "at": "q = (1/7, 1/5, −3/35)", "equivalent_wavevectors": 4, "frequency_cm-1": 38, "speed_km_per_s": 2.8, "lifetime_ps": 5.5, "percent_of_heat": 2.1}, {"branch": 3, "at": "q = (0, 1/5, 0)", "equivalent_wavevectors": 2, "frequency_cm-1": 35, "speed_km_per_s": 3.8, "lifetime_ps": 5.0, "percent_of_heat": 2.1}, {"branch": 2, "at": "q = (0, 1/5, 1/5)", "equivalent_wavevectors": 4, "frequency_cm-1": 32, "speed_km_per_s": 2.8, "lifetime_ps": 5.5, "percent_of_heat": 2.1}, {"branch": 1, "at": "q = (0, 1/5, 1/5)", "equivalent_wavevectors": 4, "frequency_cm-1": 28, "speed_km_per_s": 2.1, "lifetime_ps": 9.1, "percent_of_heat": 2.0}], "heat_capacity_weighted_anharmonic_linewidth_percent_of_frequency": 4.6, "cubic_forces_at_classical_thermal_displacements_percent_of_harmonic": 16, "four_phonon_percent_of_heat_carrying_phonons_scattering": 11, "tunnelling_percent_of_conductivity": 38}, "ground_state": {"method": "r²SCAN", "program": "dft", "energy_above_hull_meV_per_atom": 3, "magnetic_order": "antiferromagnetic"}, "notes_on_the_results": {"notes": ["The isotopes' scattering is by Tamura's formula, with each atom's density of modes from our own sum over 9,259 wavevectors, in place of phono3py's widths.", "The four-phonon rates are our own sum of the golden rule. Beside the quartic constants, their amplitude has the cubic ones in second order, which cancel much of the quartic term where stiff bonds swing.", "Resonances, which the three-phonon rates already count, are subtracted from the four-phonon ones, and a rate that then falls below zero is set to zero.", "The direction of the lowest principal value lies along b.", "The mean conductivity may not be converged, since in the relaxation-time approximation it changes by 12% between a coarser mesh of phonons and this one.", "The conductivity would be 8% higher without four-phonon scattering, and 1% lower in the relaxation-time approximation.", "Our own correction for the longest sound waves, which phono3py's mesh samples poorly, gives 10% of the conductivity.", "The grains' walls are taken to scatter every phonon. The conductivity in grains includes 0.45 W/(m K) of tunnelling, which was calculated again with the walls' scattering added to the modes' widths. The values by axis within one grain include tunnelling.", "Tunnelling isn't calculated again for the mean values without four-phonon scattering and with one isotope of each element, but is held at 0.45 W/(m K).", "By the fitted force constants, the lowest optical mode at Γ is 63 cm⁻¹, moving the atoms mostly along a, with 55% of its kinetic energy on Cu (33% on Cu2 and 23% on Cu1) and 37% on O (16% on O3); and the lowest mode of the waves that double the cell, at q = (0, 1/2, 0), is 38 cm⁻¹, moving the atoms mostly along a, with 59% of its kinetic energy on Cu (32% on Cu1 and 27% on Cu2), 30% on O and 11% on P. Under 40 cm⁻¹ the fit can be off by tens of cm⁻¹, and can hide a weak instability. A mode can be low because its atoms are heavy, so these shares needn't show which atom is held most loosely.", "At 300 K its phonons are strongly damped. Heat then also shifts their frequencies, which is left out, and can change the value by a third or more.", "A separate calculation of its harmonic spectrum, by frozen waves, found no imaginary mode at its own wavevectors.", "The remaining notes are on the crystal's structure and ground state.", "Without a U, the gap in r²SCAN of a compound with moments on an open d shell can be several times too narrow."]}, "run_times": {"this_property": ["Drawing of randomly displaced supercells: 13 s on 4 vCPUs (AMD EPYC).", "r²SCAN single point, 40 runs (spin-polarised): from 85 s (288 atoms, 2 k-points) to 9.7 min (360 atoms, 2×2×2 k-mesh) on 16 vCPUs, summing to 2.8 h.", "PBEsol+U single point, 3 runs (72 atoms, spin-polarised): from 27 s (18 k-points) to 69 s (60 k-points) on 16 vCPUs (Intel Xeon), summing to 2.2 min.", "PBEsol+U search for the lowest filling of the orbitals (72 atoms, 6 k-points, spin-polarised, light settings): 82 s on 16 vCPUs (Intel Xeon).", "PBEsol+U relaxation (72 atoms, 18 k-points, spin-polarised, 7 steps): 2.2 min on 16 vCPUs (Intel Xeon).", "PBEsol+U single point with band energies, 2 runs (72 atoms, 60 k-points, spin-polarised): 2.6 min (bands at 59 k-points) and 2.8 min (bands at 15 k-points) on 16 vCPUs (Intel Xeon).", "PBEsol+U DFPT permittivity and Born charges with their ground state (72 atoms, 24 k-points, further k-points of its own for the field's response, spin-polarised): 8.6 min on 16 vCPUs (Intel Xeon).", "phono3py and our own script, phonon Boltzmann transport with three-phonon scattering and randomly sampled four-phonon processes, after a fit of force constants to given forces (36 atoms, 175 three-phonon q-points): 44 min on 16 vCPUs (AMD EPYC).", "Together these used 62 vCPU-hours."]}}